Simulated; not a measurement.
{"formula": "CoRh2Pt6", "space_group": "C2/m", "property": "altermagnetism and spin splitting", "method": {"name": "r²SCAN", "program": "dft", "known_error": "Its classing of a given order agreed with a second analysis for all 137 antiferromagnets in our tests, so it is as sure as the calculated order and structure."}, "notes": ["The values leave out spin–orbit coupling.", "The remaining notes are on the crystal's structure and ground state.", "r²SCAN puts the magnetic metals Cr, Fe and Co too low in energy beside many of their compounds, so one that has been made can seem unstable, most of all where that element is among its competing phases.", "The magnetic orders were compared without spin–orbit coupling, which is strong on Rh, and can change which is lowest.", "r²SCAN can give a metal moments that are too large, or that the real one lacks, and can choose the wrong order."], "caution": "The crystal's structure or ground state is in some doubt; see the notes after the results.", "values": {"is_altermagnet": false, "largest_spin_moment_within_a_sphere_μB": 2.3}, "structure": {"cell": {"a": 14.293, "b": 2.744, "c": 8.257, "beta": 125.4}, "sites": [["Co", "2a", 0, 0, 0], ["Rh", "4i", 0.3349, 0, 0.6712], ["Pt", "4i", 0.0027, 0, 0.3273], ["Pt", "4i", 0.3317, 0, 0.3342], ["Pt", "4i", 0.3391, 0, 0.9973]], "relaxed_in": "r²SCAN", "starting_structure": "a calculated one from the Alexandria database"}, "ground_state": {"method": "r²SCAN", "program": "dft", "energy_above_hull_meV_per_atom": 26, "magnetic_order": "antiferromagnetic"}, "notes_on_the_results": {"notes": ["In the calculated order, spins are parallel out to 5.49 Å, and opposed in half of the Co–Co pairs at 7.27 Å and in half at 8.24 Å. The real crystal's pattern can be another.", "It isn't an altermagnet, since a translation takes one spin's atoms to the other's, which makes the two spins' bands the same at every k-point. None of the orders that were searched is one.", "The remaining notes are on the crystal's structure and ground state.", "The crystal lies 26 meV per atom above another structure of this formula, one built by analogy with a form of Fe₂CoPt₆, in space group Fmmm."]}}